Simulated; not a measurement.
{"formula": "Li2ZrF6", "space_group": "P-31m", "property": "relaxed structure and ground state", "method": {"name": "rev-vdW-DF2", "program": "VASP 6.6.1", "in_general": "The crystal is relaxed with density functional theory in VASP, a plane-wave PAW code, using rev-vdW-DF2, a nonlocal van der Waals functional, with spin. DFT starts from a learned potential's guess (PET-MAD or PET-OMat) where that lies near the starting structure, and from the starting structure too where the guess goes far. A few collinear magnetic orders are tried wherever a moment survives, and the relaxation keeps the starting symmetry unless such an order lowers it. All this is at 0 K, for perfectly ordered crystals, without zero-point energy, spin–orbit coupling or a Hubbard U. VASP gives the energies, forces and stresses, and our own optimiser moves the atoms and the cell, with the stress corrected for the finite cutoff."}, "values": {"volume_Å3_per_atom": 11.2, "density_g_per_cm3": 3.61, "formation_energy_eV_per_atom": -3.548, "band_gap_eV": 6.79, "least_direct_gap_eV": 6.87, "magnetic_order": "none"}, "structure": {"cell": {"a": 4.994, "c": 4.666}, "sites": [["Li", "2c", "1/3", "2/3", 0], ["Zr", "1b", 0, 0, 0.5], ["F", "6k", 0.3291, 0, 0.2441]], "relaxed_in": "rev-vdW-DF2", "starting_structure": "a measured one from the Crystallography Open Database", "before_relaxation": {"space_group": "P-31m", "cell": {"a": 4.973, "c": 4.658}, "sites": [["Li", "2c", "1/3", "2/3", 0], ["Zr", "1b", 0, 0, 0.5], ["F", "6k", 0.3276, 0, 0.245]]}}, "measured": ["Measured at an unlisted temperature: a = 4.973 Å and c = 4.658 Å (Brunton, Acta Crystallographica B 29, 2294, 1973; COD 2106851). The relaxed volume is 1.0% larger. In the measured cell, the relaxed fractional coordinates put every atom within 0.01 Å of its measured place."], "notes_on_the_results": {"notes": ["Relaxed Li₂ZrF₆: space group P-31m, 9 atoms in the primitive cell, 11.20 Å³ per atom, 3.61 g/cm³", "Neighbours: Li has 6 F at 2.03 Å [LiF₆ octahedron]. Zr has 6 F at 2.03 Å [ZrF₆ octahedron]. F has 2 Li at 2.03 Å and 1 Zr at 2.03 Å. The shortest Li–Li distance is 2.88 Å and Li–Zr 3.71 Å.", "Formation energy: −3.548 eV per atom, from bcc Li (space group Im-3m), hcp Zr (space group P6_3/mmc) and F₂ molecules.", "Magnetism: no moments survive from a start with parallel spins.", "Band gap (rev-vdW-DF2): 6.79 eV, indirect, from Γ to M. The least direct gap is 6.87 eV, at a point near k = (0.44, 0, 0). Here k is in the reciprocal axes of the conventional cell."]}, "run_times": {"this_calculation": ["VASP, rev-vdW-DF2 single point, 2 runs (9 atoms): 28 s (4×4×4 k-mesh, spin-polarised, light settings) and 29 s (252 k-points) on 16 vCPUs.", "The learned potential PET-OMat, finite-difference Hessian to precondition DFT's relaxation (9 atoms): 10 s on 4 vCPUs (AMD EPYC).", "VASP, rev-vdW-DF2 relaxation (9 atoms, 4×4×4 k-mesh, 3 steps): 58 s on 16 vCPUs (Intel Xeon).", "VASP, rev-vdW-DF2 single point with band energies (9 atoms, 96 k-points, bands at 174 k-points): 50 s on 16 vCPUs (AMD EPYC).", "Together these used 45 vCPU-minutes."]}}